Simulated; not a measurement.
{"formula": "Tl2SrTa2O7", "space_group": "C2/m", "property": "spin–orbit splittings at the band edges", "method": {"name": "r²SCAN with spin–orbit coupling", "program": "dft", "known_error": "In our tests on 11 semiconductors with no atom heavier than tellurium, r²SCAN's split-off energies were typically 5% under the measured ones (in Carrier and Wei, arXiv:cond-mat/0403409), while its gaps are usually too narrow, and its spin splittings have had only one test against measurement (Sakano et al., arXiv:1205.3005)."}, "notes": ["The bands, and so the gap, were made self-consistent with spin–orbit coupling, with no atom moved.", "The crystal has an inversion, which with time reversal keeps every level twofold, so no band's spins are split.", "Coordinates of k are in the reciprocal axes of the conventional cell.", "The remaining notes are on the crystal's structure and ground state.", "The gap in r²SCAN+rVV10 is typically 20 to 30% too narrow, by our tests."], "caution": "The crystal's structure or ground state is in some doubt; see the notes after the results.", "values": {"r²SCAN_gap_without_the_coupling_eV": 2.13, "r²SCAN_gap_with_the_coupling_eV": 2.11, "valence_top_at": "zone-boundary point k = (0.5, 0.5, −0.5)", "conduction_bottom_at": "Γ", "valence_spin_splitting_meV": 0, "valence_spin_splitting_coefficient_α_eV_Å": 0, "conduction_spin_splitting_meV": 0, "conduction_spin_splitting_coefficient_α_eV_Å": 0}, "structure": {"cell": {"a": 5.61, "b": 5.592, "c": 11.564, "beta": 100.91}, "sites": [["Tl", "4i", 0.1891, 0, 0.3961], ["Sr", "2a", 0, 0, 0], ["Ta", "4i", 0.4232, 0, 0.8158], ["O", "2b", 0, 0.5, 0], ["O", "4i", 0.3719, 0, 0.6515], ["O", "8j", 0.1858, 0.2509, 0.8339]], "relaxed_in": "r²SCAN+rVV10", "starting_structure": "a calculated one from the Alexandria database"}, "ground_state": {"method": "r²SCAN+rVV10", "program": "dft", "energy_above_hull_meV_per_atom": 0, "magnetic_order": "none"}, "notes_on_the_results": {"notes": ["Without the coupling, neither edge is a threefold level that lies clear of the other bands, so no split-off energy is given.", "The remaining notes are on the crystal's structure and ground state.", "The crystal's strongest bonds, judged by their lengths, formed layers before its relaxation, and now form a three-dimensional network."]}, "run_times": {"this_property": ["r²SCAN single point, 2 runs (12 atoms): 6 s (48 k-points) and 15 s (256 k-points) on 4 vCPUs.", "r²SCAN single point with band energies (12 atoms, 48 k-points, bands at 103 k-points): 11 s on 16 vCPUs (Intel Xeon).", "r²SCAN single point with band energies (12 atoms, 48 k-points, bands at 28 k-points): 8 s on 4 vCPUs (Intel Xeon).", "r²SCAN+SOC single point with band energies (12 atoms, 48 k-points, with a search for the band edges over many further k-points): 29 s on 16 vCPUs (Intel Xeon).", "Together these used 13 vCPU-minutes."]}}